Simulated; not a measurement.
{"formula": "MgNb2O6", "space_group": "Pbcn", "property": "band gap", "method": {"name": "HSE06, without phonons or spin–orbit coupling, but for the values that name the coupling", "program": "dft", "known_error": "In our tests on 35 oxides of early transition metals to which it gave over 4 eV, HSE06's gap was always wider than the measured one, mostly an edge of absorption, by 1.0 eV on average."}, "structure": {"cell": {"a": 14.218, "b": 5.716, "c": 5.028}, "sites": [["Mg", "4c", 0, 0.1654, 0.25], ["Nb", "8d", 0.1597, 0.3161, 0.748], ["O", "8d", 0.0793, 0.1154, 0.5904], ["O", "8d", 0.0958, 0.3948, 0.0714], ["O", "8d", 0.2444, 0.3751, 0.4202]], "relaxed_in": "r²SCAN", "starting_structure": "a measured one from the Crystallography Open Database"}, "values": {"band_gap_eV": 5.2, "gap_type": "direct", "valence_top_at": "Γ", "conduction_bottom_at": "Γ", "least_direct_gap_eV": 5.2, "band_gap_with_spin_orbit_eV": 5.2}, "measured": ["Measured: optical gap 4.2 eV (single crystal, 15 K, optical absorption edge)."], "ground_state": {"method": "r²SCAN", "program": "dft", "energy_above_hull_meV_per_atom": 0, "band_gap_eV": 4.11, "magnetic_order": "none"}, "notes_on_the_results": {"notes": ["Spin–orbit coupling doesn't change the gap in r²SCAN on this structure, and so is taken not to change HSE06's."]}, "run_times": {"this_property": ["HSE06 single point (36 atoms, 18 k-points): 90 s on 16 vCPUs (Intel Xeon).", "r²SCAN+SOC single point with band energies (36 atoms, 24 k-points, with a search for the band edges): 27 min on 16 vCPUs (AMD EPYC).", "Together these used 7.5 vCPU-hours.", "Of these, the runs added for a study of the band edges with spin–orbit coupling used 7.1 vCPU-hours."]}}